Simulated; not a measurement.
{"material": "amorphous Si₆₀Al₄₀ oxynitride with 45% N", "family": "silicate glasses and oxynitrides", "design": {"base": "Si", "second": "Al", "second_percent": 40, "third": null, "third_percent": 0, "fourth": null, "fourth_percent": 0, "nitrogen": 45}, "nominal_atomic_percent": {"Al": 16.2, "N": 26.78, "O": 32.73, "Si": 24.3}, "method": "One cell of this glass, which learned potentials quenched from the melt and DFT then relaxed. One cell's values scatter about the glass's. Springs kept the hot anions from pairing. So fast a quench leaves more disorder than a real glass has, and the composition may really crystallise or unmix. VASP then calculated the cells in r²SCAN+rVV10 at one k-point, without spin. A cell counts as relaxed if no force is over 0.15 eV/Å. A learned potential proposes how the ions follow a strain or a field, and directions in which it slides are pinned. That can leave one cell's modulus a fifth too high. The moduli are Voigt's averages, an upper bound. Neighbours are counted within 1.32 times the cation's usual distance to its three nearest anions, and their means are over the cations. The mean bond length averages each kind of bond's median. The formation energy is from the elements' crystals and molecules, whose runs had their own cutoff and k-meshes, with no correction. The electrons' responses are plain r²SCAN's. The spectrum is of independent electrons on a finer mesh, with the empty bands raised by HSE06's shift. Tauc's line is fitted where α is 30,000 to 200,000 per cm, and no gap is given where it ends well below the cells' lowest transitions. The index is at 633 nm, from ε∞ in a finite field, with that spectrum's dispersion.", "check_against_measurements": {"summary": "Against measurements on dense films and bulk glasses of oxides and oxynitrides, this method's mean error, and its root-mean-square error in a change, were: density 1% low and 5% (45 cases); Young's modulus 18% low and 21% (29 cases); index 1% high and 3% (34 cases); dielectric constant κ 3% low and 37% (76 cases); Tauc gap 13% low and 23% (31 cases, and 1 with no value). Over amorphous materials of all sorts, they were 1% high and 2% for 50 bond lengths, and 1% high and 13% for 53 coordination numbers. No formation energy or thermal conductivity was compared.", "properties": {"density": {"bar": "met", "least_change_taken_as_resolved": "12%"}, "Young's modulus": {"bar": "missed, with an error in a change of 21% (23% among films), against a bar of 11% and 64% for predicting no change", "least_change_taken_as_resolved": "26%"}, "refractive index": {"bar": "missed, with an error in a change of 4.1% among films, against a bar of 3.5% and 19% for predicting no change", "least_change_taken_as_resolved": "7%"}, "dielectric constant κ": {"bar": "missed, with an error in a change of 37% (45% among films), against a bar of 15% and 90% for predicting no change", "least_change_taken_as_resolved": "45%"}, "Tauc gap": {"bar": "missed, with an error in a change of 23%, against a bar of 9% and 39% for predicting no change", "least_change_taken_as_resolved": "26%"}, "mean bond length": {"bar": "missed, with an error in a change of 2.7% among films, against a bar of 2% and 22% for predicting no change", "least_change_taken_as_resolved": "4%"}, "mean coordination number": {"bar": "missed, with an error in a change of 13% (15% among films), against a bar of 10% and 69% for predicting no change", "least_change_taken_as_resolved": "17%"}}}, "atoms_in_the_cell": {"Al": 16, "N": 26, "O": 33, "Si": 24}, "density_g_per_cm3": 2.821, "youngs_modulus_gpa": 149.53, "mean_coordination": 4.1, "mean_bond_length_angstrom": 1.746, "formation_energy_ev_per_atom": -2.127, "static_dielectric_constant": 7.235, "refractive_index": 1.771, "tauc_gap_ev": 5.231, "bulk_modulus_gpa": 94.805, "shear_modulus_gpa": 60.434, "electronic_dielectric_constant": 3.073, "hse06_gap_between_levels_at_gamma_ev": 4.593, "failures": [], "structure_from_the_learned_potential": {"cubic_cell_side_angstrom": 10.561, "positions_angstrom": {"Al": [[2.212, 2.009, 0.453], [0.503, 3.634, 8.125], [1.018, 6.291, 6.25], [8.381, 2.73, 5.257], [5.595, 5.933, 6.373], [5.691, 1.333, 6.782], [6.131, 9.109, 7.922], [9.018, 8.911, 8.905], [1.636, 5.152, 0.267], [7.932, 2.977, 2.159], [6.398, 8.213, 4.662], [8.089, 10.197, 6.374], [10.047, 6.352, 4.12], [4.126, 8.389, 10.302], [0.934, 3.393, 4.993], [2.307, 1.148, 7.028]], "N": [[9.23, 3.817, 0.831], [1.032, 5.297, 4.629], [0.18, 6.269, 10.495], [5.425, 0.301, 5.304], [6.648, 2.855, 6.28], [4.579, 8.733, 4.14], [9.487, 7.346, 8.123], [8.356, 0.753, 4.842], [9.933, 2.856, 4.233], [0.993, 5.391, 7.795], [8.761, 1.013, 2.314], [7.235, 5.621, 7.249], [4.902, 2.592, 3.876], [7.305, 3.441, 9.049], [7.466, 8.435, 6.427], [7.995, 5.927, 0.044], [9.183, 6.526, 2.512], [9.702, 10.168, 10.06], [1.316, 3.46, 10.042], [2.75, 0.059, 5.618], [0.49, 1.422, 1.01], [7.728, 8.924, 3.528], [4.602, 8.691, 6.927], [0.517, 0.258, 3.985], [10.049, 9.189, 2.033], [5.404, 7.005, 10.151]], "O": [[3.379, 4.593, 3.46], [4.09, 1.246, 7.781], [6.602, 3.282, 1.057], [2.159, 2.355, 4.072], [1.355, 2.731, 6.691], [4.875, 4.55, 5.634], [7.615, 8.255, 1.011], [4.298, 6.196, 7.832], [9.438, 6.325, 5.752], [9.021, 3.426, 6.776], [4.897, 4.207, 9.65], [9.955, 2.139, 9.1], [5.526, 1.639, 9.911], [9.525, 4.642, 8.88], [2.267, 7.476, 6.434], [3.094, 5.857, 10.326], [7.312, 8.442, 9.153], [6.792, 0.2, 7.554], [9.383, 10.273, 7.614], [1.233, 0.514, 8.224], [3.053, 0.757, 10.207], [2.138, 9.371, 3.202], [7.33, 3.516, 3.888], [3.223, 2.808, 1.584], [0.196, 7.959, 4.339], [3.908, 8.685, 1.406], [6.212, 6.556, 4.887], [5.01, 9.742, 9.402], [2.691, 6.99, 3.037], [3.583, 0.65, 3.084], [2.927, 8.144, 9.031], [6.246, 0.559, 2.737], [1.254, 5.027, 1.99]], "Si": [[7.018, 7.311, 10.38], [4.2, 9.636, 5.551], [3.489, 8.387, 2.909], [9.938, 0.104, 1.113], [7.566, 3.94, 7.398], [9.501, 5.812, 1.006], [10.46, 2.741, 0.11], [5.051, 0.916, 3.763], [8.34, 6.935, 6.835], [10.295, 0.54, 8.751], [2.102, 5.533, 3.266], [8.311, 4.409, 9.963], [3.44, 3.028, 3.142], [10.416, 6.12, 8.817], [0.507, 9.194, 3.404], [7.654, 0.042, 3.353], [5.854, 3.564, 4.855], [9.775, 1.267, 3.822], [8.617, 8.164, 2.291], [4.454, 5.759, 9.523], [6.01, 3.136, 10.123], [4.375, 0.679, 9.363], [2.231, 0.513, 4.066], [3.377, 7.682, 7.569]]}}, "structure_relaxed_by_dft": {"cubic_cell_side_angstrom": 10.556, "positions_angstrom": {"Al": [[2.214, 2.011, 0.457], [0.51, 3.63, 8.14], [0.999, 6.293, 6.262], [8.378, 2.734, 5.257], [5.591, 5.937, 6.368], [5.687, 1.34, 6.773], [6.129, 9.109, 7.915], [9.009, 8.911, 8.902], [1.633, 5.155, 0.284], [7.918, 2.972, 2.152], [6.4, 8.182, 4.644], [8.085, 10.195, 6.366], [10.049, 6.35, 4.118], [4.125, 8.387, 10.298], [0.932, 3.399, 5.009], [2.309, 1.144, 7.035]], "N": [[9.219, 3.807, 0.839], [1.039, 5.297, 4.639], [0.176, 6.263, 10.503], [5.417, 0.304, 5.299], [6.65, 2.86, 6.268], [4.583, 8.72, 4.141], [9.484, 7.348, 8.128], [8.352, 0.751, 4.833], [9.933, 2.86, 4.236], [0.992, 5.386, 7.802], [8.758, 1.015, 2.305], [7.233, 5.629, 7.24], [4.91, 2.599, 3.867], [7.304, 3.425, 9.042], [7.466, 8.431, 6.407], [7.981, 5.915, 0.045], [9.173, 6.521, 2.52], [9.679, 10.175, 10.054], [1.32, 3.462, 10.045], [2.743, 0.05, 5.626], [0.493, 1.417, 1.002], [7.717, 8.92, 3.513], [4.605, 8.679, 6.922], [0.518, 0.258, 3.965], [10.051, 9.183, 2.02], [5.398, 7.0, 10.146]], "O": [[3.388, 4.594, 3.459], [4.09, 1.241, 7.779], [6.593, 3.285, 1.055], [2.156, 2.362, 4.08], [1.355, 2.725, 6.701], [4.859, 4.547, 5.65], [7.642, 8.25, 0.992], [4.29, 6.196, 7.829], [9.464, 6.332, 5.766], [9.02, 3.434, 6.769], [4.894, 4.201, 9.614], [9.952, 2.148, 9.092], [5.521, 1.633, 9.914], [9.513, 4.642, 8.876], [2.248, 7.482, 6.44], [3.092, 5.849, 10.333], [7.302, 8.435, 9.137], [6.786, 0.204, 7.541], [9.374, 10.274, 7.606], [1.229, 0.513, 8.225], [3.049, 0.749, 10.209], [2.15, 9.366, 3.201], [7.333, 3.522, 3.88], [3.229, 2.809, 1.582], [0.198, 7.957, 4.326], [3.919, 8.676, 1.407], [6.224, 6.52, 4.859], [5.013, 9.732, 9.394], [2.683, 6.984, 3.019], [3.575, 0.668, 3.094], [2.921, 8.146, 9.033], [6.239, 0.555, 2.728], [1.25, 5.012, 2.003]], "Si": [[7.016, 7.305, 10.369], [4.198, 9.629, 5.549], [3.494, 8.377, 2.911], [9.931, 0.108, 1.112], [7.566, 3.947, 7.396], [9.485, 5.814, 1.01], [10.459, 2.742, 0.112], [5.051, 0.922, 3.76], [8.344, 6.942, 6.839], [10.284, 0.544, 8.748], [2.103, 5.526, 3.276], [8.302, 4.396, 9.961], [3.442, 3.023, 3.143], [10.411, 6.118, 8.822], [0.517, 9.19, 3.388], [7.647, 0.042, 3.345], [5.85, 3.579, 4.848], [9.772, 1.274, 3.817], [8.622, 8.164, 2.29], [4.446, 5.755, 9.516], [6.003, 3.134, 10.115], [4.372, 0.673, 9.364], [2.225, 0.522, 4.079], [3.37, 7.683, 7.566]]}}, "run_times": ["melt and quench on the learned potential PET-MAD-S 1.6 (with VASP's single points, to correct its pressure), 6 runs (96 to 104 atoms): 3,154 to 9,317 s each on 4 vCPUs (AMD EPYC, Intel Xeon).", "r²SCAN+rVV10 relaxation in VASP, 6 runs (96 to 104 atoms): 161 to 376 s each on 16 vCPUs (AMD EPYC, Intel Xeon).", "r²SCAN response to a field in VASP, 4 runs (96 to 104 atoms): 766 to 972 s each on 16 vCPUs (AMD EPYC).", "r²SCAN+rVV10 force constants in VASP, 4 runs (96 to 104 atoms): 290 to 667 s each on 16 vCPUs (AMD EPYC).", "r²SCAN+rVV10 elastic constants in VASP, 6 runs (96 to 104 atoms): 404 to 1,845 s each on 16 vCPUs (AMD EPYC).", "HSE06 levels in VASP, 4 runs (96 to 104 atoms): 107 to 151 s each on 16 vCPUs (AMD EPYC, Intel Xeon).", "r²SCAN optical spectrum in VASP, 4 runs (96 to 104 atoms): 411 to 618 s each on 16 vCPUs (AMD EPYC, Intel Xeon)."]}